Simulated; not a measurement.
{"formula": "LuNpO3", "space_group": "Pnma", "property": "orbital make-up of the electronic states", "method": {"name": "r²SCAN+U (U = 1 eV on Np), with Löwdin's projections of the states", "program": "dft", "known_error": "We haven't tested it with a U on an f shell, and without a U another choice of orbitals often changes a share by 10 to 60% of itself, and typically moves a centre by 0.1 eV, or by 0.3 for an early metal's d and 0.7 for a metal's p."}, "notes": ["The DFT code projects the states on free atoms' orbitals, made orthogonal by Löwdin's method, and our own script averages over energy, so counts and shares are approximate.", "A shell's centre is the mean energy of the middle 80% of its filled states, over all its element's atoms, and its marks are the means around their 10% and 90% points. Its count includes its share of the bonds, so a formally empty shell has one too.", "What a shell has below the lowest energy that is counted, as in the 2s bands of N, O and F, is left out, so its count can be short.", "Energies are from the valence-band top, and states are counted down to −12 eV. A shell may have gaps between its marks, so its centre is a mean and needn't be a level. Weight in a distant band can pull a mark far out, and the centre too.", "The U lowers the filled states of the shell that it acts on and raises the empty ones, so these figures depend on its size.", "In reality the 5f states of Np are much changed by spin–orbit coupling and by correlation, which are left out, so their figures are only a rough guide.", "The shares of the highest filled and the lowest empty state are means over any states that are degenerate with them. Those within 0.3 eV can differ, since a flatter band nearby can outweigh that state.", "The rest of the states lies in shells that aren't named, such as most elements' outer s, or in no orbital, as between the atoms. At the lowest empty state it is so large that the named shells are a poor description. Most metals' empty p shells aren't projected on, so their neighbours' counts and shares take in part of that weight.", "The d shells of Lu and Np are wide enough to take in part of the neighbours' states, so their weight in the filled states can be too high.", "r²SCAN puts Lu's filled 4f levels too high, so their centre is too shallow.", "These states are calculated without spin–orbit coupling, which would split Lu 4f.", "The remaining notes are on the crystal's structure and ground state.", "The ground state's moments on neptunium are the spins alone, without the orbital moments that spin–orbit coupling brings. The real moments on neptunium, and their order, may be quite different, or they may vanish.", "With spin–orbit coupling a gap in r²SCAN+U is usually too narrow, so it needn't be nearer the real one than the gap without.", "r²SCAN+U can choose the wrong magnetic order, or give one to a crystal that really has none."], "caution": "The crystal's structure or ground state is in some doubt; see the notes after the results.", "structure": {"cell": {"a": 6.027, "b": 8.266, "c": 5.741}, "sites": [["Lu", "4a", 0, 0, 0], ["Np", "4c", 0.0538, 0.25, 0.488], ["O", "4c", 0.4471, 0.25, 0.6261], ["O", "8d", 0.1877, 0.5623, 0.6836]], "relaxed_in": "r²SCAN+U (U = 1 eV on Np)", "starting_structure": "a calculated one from the Open Quantum Materials Database"}, "values": {"filled_shells": {"Lu 5d": {"electrons_per_atom": 1.2, "centre_eV": -4.67, "lower_mark_eV": -5.7, "upper_mark_eV": -3.1}, "Lu 4f": {"electrons_per_atom": 14.0, "centre_eV": -3.53, "lower_mark_eV": -4.2, "upper_mark_eV": -2.9}, "Np 6d": {"electrons_per_atom": 1.2, "centre_eV": -4.57, "lower_mark_eV": -5.7, "upper_mark_eV": -2.8}, "Np 5f": {"electrons_per_atom": 4.2, "centre_eV": -0.27, "lower_mark_eV": -2.3, "upper_mark_eV": -0.1}, "O 2p": {"electrons_per_atom": 4.9, "centre_eV": -4.13, "lower_mark_eV": -5.4, "upper_mark_eV": -2.7}}, "shares_within_0.3_eV_of_the_valence_band_top_percent": {"Np 5f": 91, "O 2p": 5, "Np 6d": 1, "Lu 5d": 1, "the rest": 1}, "shares_within_0.3_eV_of_the_conduction_band_bottom_percent": {"Np 5f": 67, "Lu 5d": 7, "Np 6d": 4, "O 2p": 2, "the rest": 20}, "shares_of_the_highest_filled_state_percent": {"Np 5f": 88, "O 2p": 8, "Np 6d": 2, "the rest": 1}, "shares_of_the_lowest_empty_state_percent": {"Np 5f": 32, "O 2p": 1, "Np 6d": 1, "Lu 5d": 1, "the rest": 64}}, "ground_state": {"method": "r²SCAN+U", "program": "dft", "energy_above_hull_meV_per_atom": 13, "magnetic_order": "antiferromagnetic"}, "notes_on_the_results": {"notes": ["The remaining notes are on the crystal's structure and ground state.", "The electrons with a U may settle in several states, and this is the lowest that a search found in this cell."]}, "run_times": {"this_property": ["r²SCAN+U single point with density of states (20 atoms, 60 k-points, 630-point k-mesh for the density of states, spin-polarised): 4.0 min on 16 vCPUs (Intel Xeon)."]}}